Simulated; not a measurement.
{"formula": "Ni3Si", "space_group": "Pm-3m", "property": "the elastic constants, and the bulk, shear and Young's moduli", "method": {"name": "small strains, starting from the crystal as relaxed in optB86b-vdW", "program": "VASP 6.6.1", "run_in": "optB86b-vdW", "as_run": ["VASP strained the relaxed crystal, in optB86b-vdW."], "in_general": "The cell is strained slightly along each independent direction, its atoms are relaxed, and the elastic constants are read from the stresses, in the ground state's own method and magnetic order. The moduli are Hill's means for a dense polycrystal at 0 K. They say how a perfect crystal gives at first, and nothing of when it yields or breaks. Our DFT code, VASP or ABINIT gives the forces and stresses, and our own scripts fit the constants to them. Outside our DFT code they also relax the atoms, and they correct VASP's stress for its cutoff."}, "notes": ["VASP strained the relaxed crystal, in optB86b-vdW."], "values": {"bulk_modulus_in_GPa": 221, "shear_modulus_in_GPa": 107, "Young's_modulus_in_GPa": 277}, "structure": {"cell": {"a": 3.487}, "sites": [["Ni", "3c", 0, 0.5, 0.5], ["Si", "1a", 0, 0, 0]], "relaxed_in": "optB86b-vdW", "starting_structure": "a calculated one from the Materials Project"}, "notes_on_the_results": {"notes": ["Elastic constants in GPa (atoms relaxed under strains of about 2%): C₁₁ = 322, C₁₂ = 170, C₄₄ = 135.", "A polycrystal, by Hill's mean: bulk modulus 221 GPa, shear modulus 107 GPa, Young's modulus 277 GPa, Poisson's ratio 0.29."]}, "run_times": {"this_calculation": ["The learned potential PET-OMat, finite-difference Hessian to precondition DFT's relaxation, 2 runs (4 atoms): 1 s each on 4 vCPUs (AMD EPYC).", "VASP, optB86b-vdW relaxation in a fixed cell for the elastic constants, 2 runs (4 atoms, 21×21×21 k-mesh, 1 step): 4.2 to 6.8 min each on 16 vCPUs (Intel Xeon).", "Together these used 3.0 vCPU-hours."]}}